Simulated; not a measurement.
{"film": "amorphous In–Ga–Zn oxide (In:Ga:Zn = 4:2:3)", "defect": "an oxygen vacancy", "method": "Plane-wave PAW DFT in VASP 6.6.1, with the potentials In_d, Ga_d_GW, Zn, O and H, at 450 eV, in a periodic amorphous cell of about 72 metal atoms, made self-consistent at the one k-point (¼, ¼, ¼). Each run begins with a rough one in PBEsol, which in a charged cell gives a BRMIX warning, as it starts from neutral atoms. Every run is a single point at a structure that r²SCAN relaxed in our DFT code, in a cell that a learned potential had quenched. A defect's structure is a minimum from a search about one site. It needn't be the lowest there, nor its charge the stable one. The cell has one defect for about 100 O, and a uniform background cancels any charge. Its O are matched to the perfect film's by the least movement, which also names any vacant site, and a distance from the defect is from the nearest of that site and its H. The O K edge is the absorption of X-rays by one O's 1s electron, in the dipole approximation, as the mean of three polarisations. The cell is made self-consistent, without spin, with a whole 1s electron or half of one taken from that O and from the cell, in the meta-GGA r²SCAN or LAK. With that density held, the empty levels are found at four special k-points. A line's energy is its level, plus the cost in total energy of the whole hole in the same functional, plus one constant for each method, which puts crystalline ZnO's highest peak at 537.6 eV, the median of seven published spectra, which span 1.1 eV. Lines are Gaussians, 1 eV wide at half height, and there are no vibrations or excitations of a second electron. Everything is for 528 to 548 eV. The edge is where the cross-section first reaches 0.25 Mb, the mean energy is weighted by it, and a peak is a maximum that stands out by 3% of the highest. An initial-state shift is the depth of r²SCAN's 1s level with no hole, less the mean in the perfect cell. For that, the levels of the half of the atoms that lie furthest from the defect are aligned with the perfect cell's. The O is the hydroxyl's, or at a vacancy the one within 4 Å whose level the vacancy changes most, up or down. It's compared with the O at the same site of the perfect film. A film's spectrum would be the mean over all its O. The initial-state shifts aren't corrected for the charged defect's periodic images or background. In, Ga and Zn count as bonded to O within 2.65, 2.35 and 2.5 Å, and to H within 2.45, 2.2 and 2.25, and H to O within 1.3.", "film's_making": "The film is modelled by 6 cubic, periodic and stoichiometric cells of 168 atoms, with no surface and no hydrogen of their own. A learned potential cooled each from a melt, at 10 K/ps from 1,900 to 700 K, at no pressure. 2 more of this film's cells were dropped for beginning to crystallise. r²SCAN relaxed the cells to zero pressure, though a cube keeps a shear stress of about 1 GPa, and aged them: it put a vacancy (neutral, and +2) or a proton at each O, or a hydride beside each metal atom, relaxed, undid that and relaxed again, and kept any form that was over 0.04 eV lower with no O–O or metal–metal bond. A wider search can still find lower ones. A sputtered or ALD film isn't made so, and its structure may differ.", "known_errors": "At three sites in r²SCAN with a whole hole, a 3×3×3 mesh in place of the four k-points changed the cross-section by 1% on average, and moved the edge and peaks by at most 0.1 eV, though a faint peak can come or go. No larger cell was tried, and no second code has repeated a spectrum.", "lab_check": "Six measured peaks of crystalline β-Ga₂O₃, In₂O₃ and Mg(OH)₂ were compared with our nearest ones. On the scale that we had fixed beforehand, from the highest peaks of ZnO and MgO, r²SCAN's with a whole hole were 1.0 eV off on average, or 30% of the peaks' spacing, which misses our bar of 15%. That matched different peaks of MgO, so after seeing the spectra we set the scale here on ZnO alone. On it the miss is 0.5 eV (15%) with a whole hole in either functional, which is no fresh test. Half a hole does as well on the oxides, but gives no separate first peak in the hydroxide. The heights weren't checked, and we found no measured spectrum of a film like these or of a defect.", "series": "O K edges: oxygen vacancies in amorphous In–Ga–Zn oxide (In:Ga:Zn = 4:2:3)", "cell": {"name": "cell 4, site 127", "atoms_with_no_defect": "In32 Ga16 Zn24 O96", "side_Å": 12.96, "film's_density_g/cm³": 6.04}, "charge": "+2", "metals_about_the_vacant_site_in_the_perfect_film": "In2Ga2", "atoms_within_4_Å_of_the_defect_or_described_below,_by_their_numbers_in_this_cell,_xyz_in_Å": "the vacant site: 0.00 0.00 0.00; O 117: -1.89 0.38 -1.10; Ga 42: 0.74 1.02 1.89; In 7: -2.13 -0.38 0.81; O 143: 0.46 2.30 0.56; O 87: -0.93 -2.11 0.99; Ga 32: 1.04 2.04 -1.13; O 129: -0.88 0.31 2.39; In 20: -0.09 -2.47 -0.80; O 156: 2.32 0.81 -1.30; O 89: 2.27 -0.01 1.65; O 73: 2.02 -1.99 -0.70; O 127: 0.06 -1.49 -2.71; In 4: 2.01 -0.70 -2.64; Zn 66: -1.87 -0.82 -2.74; O 81: -0.14 2.27 -2.55; Zn 69: -2.09 2.13 -1.85; Ga 46: 2.78 -1.93 1.08; O 141: -2.13 -2.60 -1.55; O 124: 1.65 -2.83 2.11", "O": "atom 143", "is": "the most changed O within 4 Å", "neighbours_(and_how_many_O_each_metal_has)": "Ga at 1.81 Å (4 O), Ga at 1.87 Å (4 O), Ga at 1.91 Å (4 O)", "from_the_defect_Å": 2.42, "in_the_perfect_film": "Ga at 1.84 Å (4 O), Ga at 1.86 Å (4 O), Ga at 1.94 Å (5 O)", "moved_from_there_Å": 0.31, "initial-state_shift_in_r²SCAN_eV": 1.12, "of_which_the_change_from_the_perfect_film_eV": 0.77, "absorption_in_the_perfect_film": {"cross-section_in_Mb_at_every_0.5_eV_from_528_eV": {"r²SCAN, whole hole": "0.00 0.00 0.00 0.00 0.00 0.00 0.01 0.02 0.06 0.15 0.30 0.46 0.58 0.72 0.92 1.17 1.22 1.08 1.04 1.06 0.95 0.79 0.67 0.63 0.65 0.67 0.60 0.53 0.54 0.53 0.45 0.41 0.39 0.37 0.35 0.34 0.34 0.32 0.28 0.26 0.24", "r²SCAN, half a hole": "0.00 0.00 0.00 0.00 0.00 0.01 0.02 0.04 0.09 0.17 0.28 0.37 0.44 0.56 0.75 0.95 1.08 1.12 1.21 1.25 1.09 0.96 0.91 0.90 0.95 0.92 0.77 0.71 0.73 0.68 0.61 0.55 0.50 0.46 0.44 0.45 0.43 0.37 0.32 0.29 0.30", "LAK, whole hole": "0.00 0.00 0.00 0.00 0.00 0.00 0.01 0.03 0.07 0.16 0.30 0.45 0.57 0.69 0.88 1.16 1.24 1.07 0.99 1.01 0.91 0.75 0.64 0.59 0.61 0.64 0.60 0.54 0.53 0.53 0.44 0.40 0.38 0.37 0.34 0.32 0.33 0.31 0.27 0.24 0.23"}, "peaks_in_eV_(and_Mb)": {"r²SCAN, whole hole": "535.8 (1.23), 540.4 (0.67)", "r²SCAN, half a hole": "537.3 (1.26), 540.1 (0.96)", "LAK, whole hole": "535.8 (1.25), 540.5 (0.64)"}, "edge_eV": {"r²SCAN, whole hole": 532.85, "r²SCAN, half a hole": 532.86, "LAK, whole hole": 532.85}, "mean_energy_eV": {"r²SCAN, whole hole": 538.95, "r²SCAN, half a hole": 539.45, "LAK, whole hole": 538.94}}, "absorption_with_the_defect": {"cross-section_in_Mb_at_every_0.5_eV_from_528_eV": {"r²SCAN, whole hole": "0.00 0.00 0.00 0.00 0.00 0.00 0.00 0.00 0.02 0.07 0.19 0.37 0.60 0.82 1.02 1.19 1.32 1.20 1.01 0.99 1.10 1.02 0.80 0.65 0.55 0.49 0.49 0.47 0.43 0.38 0.37 0.34 0.32 0.30 0.30 0.30 0.30 0.33 0.35 0.34 0.30", "r²SCAN, half a hole": "0.00 0.00 0.00 0.00 0.00 0.00 0.00 0.01 0.04 0.10 0.19 0.32 0.43 0.55 0.70 0.95 1.21 1.25 1.13 1.19 1.38 1.34 1.14 0.95 0.82 0.78 0.73 0.64 0.55 0.52 0.49 0.44 0.39 0.38 0.36 0.35 0.38 0.41 0.41 0.37 0.31", "LAK, whole hole": "0.00 0.00 0.00 0.00 0.00 0.00 0.00 0.01 0.03 0.09 0.20 0.39 0.61 0.81 0.99 1.14 1.27 1.20 0.98 0.92 1.04 1.00 0.78 0.63 0.52 0.46 0.47 0.46 0.43 0.38 0.36 0.33 0.30 0.29 0.29 0.29 0.30 0.32 0.34 0.33 0.29"}, "peaks_in_eV_(and_Mb)": {"r²SCAN, whole hole": "536.0 (1.32), 538.1 (1.10), 547.0 (0.35)", "r²SCAN, half a hole": "536.3 (1.27), 538.1 (1.39), 546.7 (0.41)", "LAK, whole hole": "536.1 (1.28), 538.2 (1.06), 547.0 (0.34)"}, "edge_eV": {"r²SCAN, whole hole": 533.19, "r²SCAN, half a hole": 533.24, "LAK, whole hole": 533.14}, "mean_energy_eV": {"r²SCAN, whole hole": 538.86, "r²SCAN, half a hole": 539.36, "LAK, whole hole": 538.82}}, "change_from_the_perfect_film_eV": {"edge": {"r²SCAN, whole hole": 0.34, "r²SCAN, half a hole": 0.37, "LAK, whole hole": 0.29}, "mean energy": {"r²SCAN, whole hole": -0.09, "r²SCAN, half a hole": -0.09, "LAK, whole hole": -0.11}}, "run_times": ["r²SCAN ground state, with core levels and field gradients, in VASP, 2 runs (167 to 168 atoms): 431 to 755 s each on 16 vCPUs (AMD EPYC, Intel Xeon).", "r²SCAN single point with a core hole, and its absorption at that density, in VASP, 2 runs (167 to 168 atoms): 1,429 to 1,864 s each on 16 vCPUs (AMD EPYC, Intel Xeon).", "r²SCAN single point with half a core hole, and its absorption at that density, in VASP, 2 runs (167 to 168 atoms): 1,979 to 2,458 s each on 16 vCPUs (AMD EPYC, Intel Xeon).", "LAK single point with a core hole, and its absorption at that density, in VASP, 2 runs (167 to 168 atoms): 2,279 to 2,833 s each on 16 vCPUs (AMD EPYC).", "LAK ground state, with core levels and field gradients, in VASP, 2 runs (167 to 168 atoms): 510 to 1,000 s each on 16 vCPUs (AMD EPYC, Intel Xeon)."]}